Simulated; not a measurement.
{"formula": "In4SnS8", "space_group": "R3m", "property": "Pockels effect", "method": {"name": "r²SCAN perturbation theory for χ⁽²⁾, the Raman tensors, the Born charges and the vibrations at Γ, in a clamped cell at 0 K and at low optical frequency", "program": "The DFT code, with our own scripts for combining those by Veithen, Gonze and Ghosez's formula", "known_error": "In our tests on three crystals whose gaps in r²SCAN are under 1.5 eV, CdSe's r was 0.9 times the measured one, GaAs's 1.4 times, and CuCl's had the wrong sign."}, "notes": ["r is in Voigt's notation, with x along a and z along c. Symmetry gives the entries that aren't listed, and all change sign in the inverted crystal.", "Each largest value is over all polarisations of the light and directions of the field. The field's sense, which isn't given, is the one that makes r positive, and its parts' signs follow that.", "A field E changes the refractive index n by −n³rE/2.", "Where a cation has a lone pair, as Pb, Bi and Sn can, r²SCAN can greatly overstate the polar distortion, as it did in PbTiO₃ and Sn₂P₂S₆.", "The values leave out spin–orbit coupling."], "values": {"largest_r_pm_per_V": 4.59, "largest_n3r_pm_per_V": 78.9, "largest_n3r_over_the_permittivity_along_the_field_pm_per_V": 5.9, "of_the_largest_r": {"light_polarised": "along c", "field": "along c", "electrons_part_pm_per_V": 3.9, "ions_part_pm_per_V": 0.69, "clamped_permittivity_along_the_field": 13.4, "vibrations_that_give_most": [{"frequency_cm-1": 213, "part_pm_per_V": 0.88, "kinetic_energy": "59% on S and 31% on Sn"}, {"frequency_cm-1": 191, "part_pm_per_V": 0.34, "kinetic_energy": "71% on In, 18% on S and 11% on Sn"}, {"frequency_cm-1": 298, "part_pm_per_V": -0.25, "kinetic_energy": "89% on S"}]}, "r_pm_per_V": {"r33": 4.59, "r22": 1.9, "r13": -1.84, "r51": -1.38}, "electrons_parts_pm_per_V": {"r33": 3.9, "r22": 1.75, "r13": -1.37, "r51": -1.32}, "ions_parts_pm_per_V": {"r33": 0.69, "r22": 0.14, "r13": -0.47, "r51": -0.05}, "refractive_indices_for_light_polarised": {"across c": 2.536, "along c": 2.581}}, "structure": {"cell": {"a": 7.594, "c": 18.581}, "sites": [["In", "3a", 0, 0, 0], ["In", "9b", 0.1541, 0.8459, 0.4657], ["Sn", "3a", 0, 0, 0.6203], ["S", "3a", 0, 0, 0.3831], ["S", "3a", 0, 0, 0.8668], ["S", "9b", 0.1543, 0.8457, 0.7147], ["S", "9b", 0.1715, 0.8285, 0.2159]], "relaxed_in": "r²SCAN", "starting_structure": "a calculated one from the Materials Project"}, "ground_state": {"method": "r²SCAN", "program": "dft", "energy_above_hull_meV_per_atom": 19, "magnetic_order": "none"}, "notes_on_the_results": {"notes": ["The electrons' response keeps r²SCAN's own gap, which is about 0.8 eV on its k-mesh, though a mesh can miss the band edges. The cell is clamped, as above its acoustic resonances, so the part that a piezoelectric strain adds is left out.", "The product n³r is largest for about the same light and field as r.", "The ratio of n³r to the clamped permittivity along the field is largest for about the same light and field as r.", "The remaining notes are on the crystal's structure and ground state.", "At its size, the gap in r²SCAN is typically 20 to 40% too narrow, by our tests, and can be under half the real one."]}, "run_times": {"this_property": ["r²SCAN DFPT Raman tensors and χ⁽²⁾ with their ground state (13 atoms, 3×3×3 k-mesh, 9×9×9 k-mesh for the density and further k-points of its own for the field's response): 8.3 min on 16 vCPUs (AMD EPYC).", "r²SCAN DFPT Γ-point phonons, permittivity and Born charges with their ground state (13 atoms, 5×5×5 k-mesh, further k-points of its own for the field's response): 1.8 min on 16 vCPUs (AMD EPYC).", "Together these used 2.7 vCPU-hours."]}}